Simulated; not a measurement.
{"formula": "NiNb2O6", "space_group": "Pbcn", "property": "vacancy", "of": {"defect": "O vacancy", "site": ["O", "8d", 0.0787, 0.1155, 0.9109], "charge": 0}, "method": {"name": "r²SCAN+U (U = 2.4 eV on Ni) supercell, relaxed in a fixed cell", "program": "dft"}, "notes": ["It is in a ferromagnetic supercell of 144 atoms that repeats every 11.4 Å.", "With a U, the energy of elemental O has a shift that is fitted to measured formation enthalpies.", "In the compound the chemical potential of O is at most its element's, and wherever it is lower, the vacancy costs less by as much.", "Only the neutral defect was calculated, though in a crystal with a gap a charged one may cost less.", "An element's sites are numbered in the order in which the structure lists them.", "The remaining notes are on the crystal's structure and ground state.", "In our tests on oxides of divalent Mn or Ni, the gap in r²SCAN with a U was mostly too narrow, by up to 1.8 eV.", "r²SCAN+U can choose the wrong magnetic order, or give one to a crystal that really has none."], "caution": "Some of these results are doubtful; see the notes after them.", "structure": {"cell": {"a": 14.085, "b": 5.701, "c": 5.021}, "sites": [["Ni", "4c", 0, 0.1546, 0.25], ["Nb", "8d", 0.1589, 0.3173, 0.7456], ["O", "8d", 0.0787, 0.1155, 0.9109], ["O", "8d", 0.0945, 0.3929, 0.4214], ["O", "8d", 0.2442, 0.3763, 0.0751]], "relaxed_in": "r²SCAN+U (U = 2.4 eV on Ni)", "starting_structure": "a measured one from the Crystallography Open Database"}, "values": {"formation_energy_with_its_atom_put_in_its_element_eV": 5.92, "element_as": "O₂'s fitted energy", "change_of_net_moment_muB": -2.0}, "ground_state": {"method": "r²SCAN+U", "program": "dft", "energy_above_hull_meV_per_atom": 0, "magnetic_order": "ferromagnetic", "kind_of_order_is_decided_in_this_method": false}, "notes_on_the_results": {"notes": ["Of the sites that DFT relaxed, the cheapest is O1.", "Relaxing moves the nearest atoms: 1 Nb by 0.17 Å outwards; 2 Ni by 0.05 Å inwards on average.", "The crystal's gap in r²SCAN+U is 3.16 eV, and the vacancy leaves 1.0 electrons in it, about 1.7 eV above the valence band, and 1.0 electrons in it, about 2.4 eV above the valence band.", "Taken as a simple anion's, the vacancy frees two electrons. A U can hold them on single atoms, so relaxations were started with them on chosen atoms, and with none chosen. In the lowest, no single atom with a U takes up much of them. Every start ended in that state. Other placements may be lower.", "A learned potential (PET-OMat) gave DFT its first guesses, and found no other low minimum by pushing the atoms around this vacancy. Also relaxed: O2, 0.32 eV higher (its largest move is Nb's 0.10 Å and its highest filled level lies about 2.7 eV above the valence band); O3, 0.71 eV higher (its largest move is Nb's 0.26 Å and its highest filled level lies about 2.9 eV above the valence band).", "The remaining notes are on the crystal's structure and ground state.", "The magnetic order is undecided, since the lowest states are too close to rank with confidence.", "The gap depends on the order: in r²SCAN+U and on the same k-points, another state, with opposed spins and no net moment, has a gap that is 0.15 eV wider."]}, "run_times": {"this_property": ["Choice of a supercell: 1 s on 16 vCPUs (AMD EPYC).", "The learned potential PET-OMat, relaxations of a supercell with a vacancy (143 atoms, 3 defect positions): 5.7 min on 16 vCPUs (AMD EPYC).", "r²SCAN+U relaxation in a fixed cell, 10 runs (4 k-points, spin-polarised): from 3.0 min (144 atoms, 5 steps) to 5.5 min (143 atoms, 9 steps) on 16 vCPUs (AMD EPYC), summing to 45 min.", "r²SCAN+U single point (36 atoms, 16 k-points, spin-polarised): 32 s on 4 vCPUs (AMD EPYC).", "r²SCAN+U single point, 2 runs (spin-polarised): 30 s (36 atoms, 64 k-points) and 6.9 min (143 atoms, 16 k-points) on 16 vCPUs (AMD EPYC).", "Together these used 16 vCPU-hours.", "Its runs, timed or not, include those on the perfect crystal, but not any shared ones behind its element's energy."]}}